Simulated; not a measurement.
{"formula": "Sn4SiS6", "space_group": "Cc", "property": "band gap", "method": {"name": "HSE06, without phonons or spin–orbit coupling, but for the values that name the coupling", "program": "dft", "known_error": "In our tests on 150 semiconductors to which it gave 1 to 4 eV, HSE06 missed the measured gap by 0.3 eV on average, and was up to about 1 eV too narrow in ionic ones."}, "notes": ["HSE06's band edges were sought on its k-mesh, at points where the ground state's bands lie at or near their edges, and where its own levels pointed to a narrower gap. So a place that symmetry doesn't fix is usually taken from those bands, and is only rough.", "The change that spin–orbit coupling makes to the gap is from HSE06 made self-consistent with it.", "In our tests on 16 gaps under 4 eV, HSE06 with the coupling was 0.2 eV narrower than measured on average, and it can be 1 eV narrower in an ionic crystal.", "Coordinates of k are in the reciprocal axes of the conventional cell."], "structure": {"cell": {"a": 16.271, "b": 6.845, "c": 13.468, "beta": 126.44}, "sites": [["Sn", "4a", 0, 0.0415, 0], ["Sn", "4a", 0.0293, 0.3995, 0.2979], ["Sn", "4a", 0.1812, 0.1904, 0.805], ["Sn", "4a", 0.3225, 0.3161, 0.1938], ["Si", "4a", 0.2707, 0.2071, 0.5916], ["S", "4a", 0.0298, 0.2198, 0.8472], ["S", "4a", 0.1155, 0.2639, 0.5243], ["S", "4a", 0.1439, 0.1491, 0.2154], ["S", "4a", 0.3116, 0.4455, 0.5319], ["S", "4a", 0.3057, 0.0549, 0.0352], ["S", "4a", 0.3605, 0.1771, 0.7861]], "relaxed_in": "r²SCAN+rVV10", "starting_structure": "a calculated one from the Alexandria database"}, "values": {"band_gap_eV": 1.93, "gap_type": "indirect, but nearly direct", "valence_top_at": "zone-boundary point k = (0.5, 0.5, −0.5)", "conduction_bottom_at": "near k = (0.17, 0.03, 0.33)", "least_direct_gap_eV": 1.95, "least_direct_gap_at": "zone-boundary point k = (0.5, 0.5, −0.5)", "band_gap_with_spin_orbit_eV": 1.88, "gap_type_with_spin_orbit": "indirect", "least_direct_gap_with_spin_orbit_eV": 1.93}, "ground_state": {"method": "r²SCAN+rVV10", "program": "dft", "energy_above_hull_meV_per_atom": 105, "band_gap_eV": 1.53, "band_gap_with_spin_orbit_eV": 1.49, "magnetic_order": "none"}, "run_times": {"this_property": ["HSE06 single point with band energies (22 atoms, 24 k-points, bands at 5 k-points): 43 s on 32 vCPUs (AMD EPYC).", "HSE06 single point with band energies (22 atoms, 12 k-points, bands at 2 k-points): 42 s on 16 vCPUs (AMD EPYC).", "HSE06+SOC single point with band energies (22 atoms, 12 k-points, bands at 2 k-points): 3.1 min on 32 vCPUs (AMD EPYC).", "Together these used 2.2 vCPU-hours."]}}